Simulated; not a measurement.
{"formula": "Fe2SbCl8", "space_group": "C2/m", "property": "band gap", "method": {"name": "HSE06, without phonons or spin–orbit coupling, but for the values that name the coupling", "program": "dft", "known_error": "In our tests on 44 magnetic insulators of 3d metals, HSE06 missed the measured gap, mostly an edge of absorption, by 0.7 eV on average, and was usually too wide."}, "notes": ["Whether the gap is direct is judged in the zone of the magnetic cell, which is twice as large as the crystal's primitive cell and folds its bands.", "HSE06 can hold up moments and open a false gap in a compound that is really a metal, as many with one d electron or a mixed valence are.", "That is with the moments along c, and is only an estimate, since a magnet's band edges may be other states in the two methods.", "The remaining notes are on the crystal's structure and ground state.", "r²SCAN+U+rVV10 can choose the wrong magnetic order, or give one to a crystal that really has none."], "structure": {"cell": {"a": 12.993, "b": 7.312, "c": 6.219, "beta": 94.71}, "sites": [["Fe", "4i", 0.1872, 0, 0.6125], ["Sb", "2a", 0, 0, 0], ["Cl", "4i", 0.1768, 0, 0.2422], ["Cl", "4i", 0.3485, 0, 0.7358], ["Cl", "8j", 0.0874, 0.2295, 0.749]], "relaxed_in": "r²SCAN+U+rVV10 (U = 2.5 eV on Fe)", "starting_structure": "a calculated one from the Alexandria database"}, "values": {"band_gap_eV": 0.4, "gap_type": "indirect", "least_direct_gap_eV": 0.45, "band_gap_with_spin_orbit_eV": 0.4, "sizes_of_the_largest_moments_within_atomic_spheres_μB": {"Fe": 3.63, "Cl": 0.12}}, "ground_state": {"method": "r²SCAN+U+rVV10", "program": "dft", "energy_above_hull_meV_per_atom": 129, "band_gap_eV": 0.31, "band_gap_with_spin_orbit_eV": 0.31, "magnetic_order": "antiferromagnetic"}, "notes_on_the_results": {"notes": ["Spin–orbit coupling doesn't change the gap in r²SCAN+U+rVV10 on this structure, and so is taken not to change HSE06's.", "The coupling changes the ground state's gap by at most a third, and on average narrows its direct gaps by under a third of the least one, so the bands are taken not to be inverted by it."]}, "run_times": {"this_property": ["HSE06 single point with band energies, 2 runs (22 atoms, 18 k-points, bands at 6 k-points, spin-polarised): 59 to 60 s each on 32 vCPUs (Intel Xeon).", "PBEsol+U single point, 2 runs (22 atoms, 9 k-points, spin-polarised): 13 to 17 s each on 4 vCPUs (Intel Xeon).", "PBEsol+U search for the lowest filling of the orbitals (22 atoms, 9 k-points, spin-polarised, light settings): 84 s on 4 vCPUs (Intel Xeon).", "Together these used 71 vCPU-minutes."]}}